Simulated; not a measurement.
{"formula": "MgTi2O5", "space_group": "Cmc2_1", "property": "electronic permittivity and Born charges", "method": {"name": "HSE06 perturbation theory, with the ions held, on the structure from r²SCAN", "program": "dft", "known_error": "In our tests of HSE06 on 19 crystals without moments, the electronic permittivity was typically 2% from the measured one, and at worst 35% too low."}, "notes": ["The indices and the reflectance, at normal incidence, hold well below the gap and above the vibrations, and the polarisability is by Clausius and Mossotti's relation. A single permittivity is a mean over directions, and the single index and the reflectance follow from the mean electronic permittivity. The principal indices are listed lowest first, and the birefringence is their spread.", "Tensors have x along a and y in the plane of a and b, and a Born tensor is that of the atom at its site's listed position, with a row for each direction of the field. An element's sites are numbered in the structure's order.", "The structure's stability wasn't tested in HSE06.", "The remaining notes are on the crystal's structure and ground state.", "In a wide-gap oxide of Ti, V, Nb, Ta, Mo or W, the gap in r²SCAN is typically 0 to 15% below the measured edge of absorption, by our tests."], "structure": {"cell": {"a": 3.742, "b": 9.848, "c": 9.85}, "sites": [["Mg", "4a", 0, 0.1438, 0], ["Ti", "4a", 0, 0.1348, 0.3787], ["Ti", "4a", 0, 0.1852, 0.6824], ["O", "4a", 0, 0.043, 0.8141], ["O", "4a", 0, 0.0482, 0.5527], ["O", "4a", 0, 0.2539, 0.1974], ["O", "4a", 0, 0.2935, 0.5129], ["O", "4a", 0, 0.3186, 0.8549]], "relaxed_in": "r²SCAN", "starting_structure": "a calculated one from the Materials Project"}, "values": {"electronic_permittivity": 4.41, "refractive_index": 2.1, "principal_refractive_indices": [2.057, 2.077, 2.164], "birefringence": 0.107, "reflectance_below_the_gap": 0.126, "electronic_polarisability_Å3_per_formula_unit": 11.5, "electronic_permittivity_tensor": [[4.32, 0, 0], [0, 4.23, 0], [0, 0, 4.68]], "born_charges_e": [{"site": "Mg", "mean": 2.06, "tensor": [[1.81, 0, 0], [0, 2.37, 0.21], [0, 0.14, 2.02]]}, {"site": "Ti1", "mean": 5.49, "tensor": [[5.73, 0, 0], [0, 5.22, 0.06], [0, 0.83, 5.52]]}, {"site": "Ti2", "mean": 5.45, "tensor": [[5.25, 0, 0], [0, 4.66, -0.48], [0, 0.03, 6.45]]}, {"site": "O1", "mean": -2.82, "tensor": [[-1.03, 0, 0], [0, -4.5, 1.58], [0, 2.37, -2.94]]}, {"site": "O2", "mean": -2.36, "tensor": [[-0.92, 0, 0], [0, -2.24, -0.27], [0, -0.64, -3.91]]}, {"site": "O3", "mean": -2.69, "tensor": [[-4.29, 0, 0], [0, -1.61, 0.64], [0, 0.51, -2.17]]}, {"site": "O4", "mean": -2.32, "tensor": [[-1.83, 0, 0], [0, -2.12, 0.14], [0, -0.05, -2.99]]}, {"site": "O5", "mean": -2.83, "tensor": [[-4.71, 0, 0], [0, -1.78, -0.74], [0, -0.36, -1.98]]}]}, "measured": ["Measured on MgTi2O5 (Cmcm): refractive index 2.11 (at 589 nm, least principal value).", "Measured on MgTi2O5 (Cmcm): refractive index 2.19 (at 589 nm, middle principal value)."], "ground_state": {"method": "r²SCAN", "program": "dft", "energy_above_hull_meV_per_atom": 23, "magnetic_order": "none"}, "notes_on_the_results": {"notes": ["The remaining notes are on the crystal's structure and ground state.", "The crystal lies 23 meV per atom above another structure of this formula, one from the Materials Project in space group Cmcm."]}, "run_times": {"this_property": ["HSE06 single point (16 atoms, 16 k-points): 11 s on 16 vCPUs (AMD EPYC).", "HSE06 DFPT permittivity and Born charges with their ground state (16 atoms, 16 k-points): 5.1 min on 16 vCPUs (AMD EPYC).", "Together these used 84 vCPU-minutes."]}}